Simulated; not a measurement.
{"step": "Ir(CO)3* → Ir(CO)2* + CO*", "face": "Ir(100)", "about": "Part of a network of reactions for the thermal atomic layer deposition of Ir on itself. The slab was cut from the crystal at rev-vdW-DF2's lattice (a = 3.859 Å), and is 7.7 Å thick, with its lowest 60% of atoms held. In rev-vdW-DF2 its surface energy is 22% above that of the lowest face that was tried, (111). In rev-vdW-DF2's tests of this slab with Cl, CO and an adatom, a finer k-mesh than the energies' moved an energy of adsorption by up to 0.009 eV (0.5%), a wider cell (where the site was the same) by 0.02 eV (0.9%), and more held layers by 0.06 eV (3.3%), where the percentages are of those energies' mean size. This face is as it was cut. A real clean Ir(100) takes on a denser, nearly hexagonal top layer, which many adsorbates undo, and which wasn't calculated.", "method": "Plane-wave PAW DFT in our DFT code. rev-vdW-DF2 made the structures and vibrations, from starts that learned potentials proposed, and r²SCAN+rVV10, optB88-vdW and RPBE are single points on those structures. optB88-vdW is close kin to rev-vdW-DF2, so their agreement shows little, and RPBE has no dispersion, so it binds large fragments too weakly. A star marks what is adsorbed. Each fragment is alone in its cell on a clean face, where a film that grows is crowded and rough. Energies are electronic, with no zero-point energy unless they say so. The slab is Ir80, with its lowest 48 atoms held, in a cell of 1.19 nm² by 25 Å, with a dipole correction. Its k-mesh is 2×2 shifted for structures and 3×3 shifted for energies, which are extrapolated from a Gaussian smearing of 0.2 eV. Each energy had a search for lower electronic states. rev-vdW-DF2's also tested for a magnet, and the other methods have spin only where it found one. Wavenumbers are with the slab held still, so by the reduced mass the stretch of a bond to one of its atoms is too low, by up to about half where that atom is much the lighter. Reactants and products are each at their lowest found, and apart, from runs that aren't among those timed here. Atoms count as bonded within 1.22 times the sum of their covalent radii plus 0.1 Å, and hollows of different stacking aren't told apart.", "search": "The learned potential PET-MAD began 18 scans and 40 guesses with the bonds half made, and refined the lowest, which it also tried at 24 other places. Another learned potential climbed from 32 copies of the lowest tops. DFT tried 3 of the lowest paths, and a lower one may exist. Moves between sites and conformers are taken to be faster than the step. One calculator jumped between all these structures, which is the likely cause of any warning on its trajectory's energy.", "known_errors": ["Against 15 barriers of small molecules on Ru, Rh, Ir and NiAl, derived from measurements (three are those of functionals that match molecular beams, one of them RPBE), the mean absolute error was 0.41 eV (46% of the mean size) in rev-vdW-DF2, 0.50 (55%) in r²SCAN+rVV10, 0.35 (39%) in optB88-vdW and 0.16 (18%) in RPBE. On average rev-vdW-DF2 put the 7 from the gas 0.56 eV (77%) too low, the 5 splittings on the surface 0.29 eV (31%) too low and the 3 recombinations 0.28 eV (22%) too high. In rev-vdW-DF2, 29 differences between them of over 0.2 eV (0.87 on average) were 58% off, and 86% had the right sign. So rev-vdW-DF2 missed our pass mark (0.2 eV and 25%, with differences under 50% off and 85% right in sign). RPBE met it. Trends between faces are barely tested. No measured case had a halogen, a precursor or a large ligand, or was on Mo or a silicide.", "In all 26 whole reactions that were checked against tabulated enthalpies (of metal halides, carbonyls and RuO₄), all four methods put the way from the gaseous precursor to the film too far uphill, by a mean 1.6 to 1.9 eV a molecule (47% to 57% of the mean size). Their spread doesn't show this error, and how it's shared among the steps is unknown.", "A random 162 steps were searched again on PET-MAD alone, about three times as hard and from another seed. In rev-vdW-DF2 its top was over 0.1 eV lower (about 14% of a typical barrier) in 24, and that much higher in 11. Only 10 of the lower ones were converged saddles that lead to the products, and those were at most 0.5 eV lower.", "As a test of the program alone, VASP made r²SCAN+rVV10 single points on the same structures for 1099 steps of smaller fragments without spin. Its barriers differed from our DFT code's by a mean 0.004 eV (0.6% of their mean size), and by at most 0.03."], "outcome": "The top is a saddle that was converged on DFT's forces, with a negative curvature along its mode. DFT relaxations from its two sides gave the structures before and after it. Those could stop at 0.05 eV/Å, so either may be a shelf and no true minimum.", "top_above_the_reactants_eV": {"rev-vdW-DF2": 0.15, "r²SCAN+rVV10": 0.14, "optB88-vdW": 0.1, "RPBE": 0.02, "range": "0.13 eV, 127% of their mean size (0.05 eV without RPBE)"}, "reaction_energy_eV": {"rev-vdW-DF2": -0.24, "r²SCAN+rVV10": -0.27, "optB88-vdW": -0.3, "RPBE": -0.46, "range": "0.22 eV, 69% of their mean size (0.06 eV without RPBE)", "signs": "agree"}, "rates": {"about": "By transition-state theory, at kT/h over the highest in free energy of the top and the two sides, with no tunnelling, diffusion or count of equivalent paths. Where two fragments meet, a constant is per site, and is to be multiplied by both coverages. The adsorbate's atoms vibrate harmonically on a rigid slab, with imaginary modes and those under 50 cm⁻¹ raised to that, which understates the entropy of what is loosely bound.", "°C": [200, 300, 400], "forward": {"rev-vdW-DF2_zero_point_change_to_the_top_eV": -0.01, "rev-vdW-DF2_prefactor_over_the_top_at_300_°C_per_s": "2.4e+13", "log10_rate_constant_per_s": {"rev-vdW-DF2": [11.8, 12.2, 12.4], "r²SCAN+rVV10": [11.9, 12.2, 12.4], "optB88-vdW": [12.4, 12.6, 12.7], "RPBE": [13.0, 13.1, 13.1], "range": [1.2, 0.9, 0.7], "range_without_RPBE": [0.6, 0.4, 0.3]}}, "backward": {"rev-vdW-DF2_zero_point_change_to_the_top_eV": -0.01, "rev-vdW-DF2_prefactor_over_the_top_at_300_°C_per_s": "1.9e+12", "log10_rate_constant_per_s": {"rev-vdW-DF2": [8.2, 8.9, 9.5], "r²SCAN+rVV10": [8.0, 8.7, 9.3], "optB88-vdW": [8.1, 8.9, 9.4], "RPBE": [7.0, 7.9, 8.6], "range": [1.2, 1.0, 0.9], "range_without_RPBE": [0.2, 0.2, 0.2]}}}, "in_rev-vdW-DF2": {"apart": {"Ir(CO)3*": "Ir to 4 Ir; C to 1 Ir (×2)", "Ir(CO)2*": "Ir to 4 Ir", "CO*": "C to 1 Ir"}, "along_the_path": {"before": {"eV_against_the_top_on_the_structures_mesh": -0.08, "parting_Ir1–C2_Å": 2.1, "bonded": "Ir to 4 Ir; C to 1 Ir"}, "top": {"eV_against_the_top_on_the_structures_mesh": 0.0, "parting_Ir1–C2_Å": 2.49, "bonded": "Ir to 4 Ir; C to 1 Ir"}, "after": {"eV_against_the_top_on_the_structures_mesh": -0.03, "parting_Ir1–C2_Å": 2.93, "bonded": "Ir to 4 Ir; C to 1 Ir"}}, "at_the_top": {"bonds_to_the_slab_Å": {"Ir1–Ir(s)": [2.64, 2.71, 2.71, 2.76], "C2–Ir(s)": [1.89]}, "own_bonds_Å": {"Ir1–C2": 2.49, "C2–O3": 1.16, "Ir1–C4": 1.88, "C4–O5": 1.15, "Ir1–C6": 1.88, "C6–O7": 1.15}, "bader_charge_e": -0.07, "bader_charges_e": {"Ir1": 0.34, "C2": 0.9, "O3": -1.07, "C4": 0.96, "O5": -1.09, "C6": 0.96, "O7": -1.08}, "work_function_eV": {"clean": 5.81, "with_it": 5.94}, "d_band_centre_of_the_bonded_atoms_when_clean_eV": -2.02, "largest_move_of_a_slab_atom_Å": 0.21, "wavenumbers_cm-1": "128i 31 45 50 54 79 80 86 125 233 380 398 407 437 449 478 483 500 1927 1987 2025", "structure_Å": "Ir1 0.00 0.00 1.93; C2 1.75 -1.76 2.06; O3 2.10 -2.11 3.11; C4 0.71 1.30 3.08; O5 1.10 2.11 3.80; C6 -1.30 -0.71 3.09; O7 -2.11 -1.10 3.81; Ir(s) -1.29 -1.46 0.04; Ir(s) -1.29 1.29 0.02; Ir(s) 1.52 -1.52 0.20; Ir(s) 1.46 1.29 0.04"}}, "run_times": ["a search for a fragment's poses with the learned potential PET-MAD (87 atoms): 790 s on 16 vCPUs (Intel Xeon).", "a search for a step's saddles with the learned potential PET-MAD (87 atoms): 1,612 s on 16 vCPUs (Intel Xeon).", "rev-vdW-DF2 search for a saddle and its ends in our DFT code, with the learned potential PET-MAD choosing the steps, 2 runs (87 atoms): 327 to 1,399 s each on 16 vCPUs (AMD EPYC, Intel Xeon).", "rev-vdW-DF2 relaxation of a slab in our DFT code (80 atoms): 58 s on 16 vCPUs (Intel Xeon).", "rev-vdW-DF2 single point on a slab in our DFT code, with a search for lower electronic states, 3 runs (80 to 87 atoms): 29 to 684 s each on 16 vCPUs (AMD EPYC).", "r²SCAN+rVV10 single point on a slab in our DFT code, with a search for lower electronic states, 2 runs (80 to 87 atoms): 193 to 235 s each on 16 vCPUs (AMD EPYC).", "optB88-vdW single point on a slab in our DFT code, with a search for lower electronic states, 2 runs (80 to 87 atoms): 49 to 177 s each on 16 vCPUs (AMD EPYC, Intel Xeon).", "RPBE single point on a slab in our DFT code, with a search for lower electronic states, 2 runs (80 to 87 atoms): 56 to 95 s each on 16 vCPUs (AMD EPYC).", "searches for saddles and their ends with a learned potential, and not DFT (87 atoms): 22 s on one shared H100.", "rev-vdW-DF2 force constants of an adsorbate by finite differences in our DFT code, 2 runs (87 atoms): 374 to 721 s each on 16 vCPUs (AMD EPYC, Intel Xeon)."]}